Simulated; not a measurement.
{"formula": "Li5In4", "space_group": "P-3m1", "property": "plasma frequency and Fermi velocity", "method": {"name": "r²SCAN", "program": "The DFT code and BoltzTraP2 26.3.1", "known_error": "In our tests on 28 metals, its plasma frequencies missed the measured ones by 13% in the median and were mostly too high, most of all in the magnets Fe and FeSn, at 1.7 and 2.6 times the measured."}, "notes": ["BoltzTraP2 interpolated the bands from 161 irreducible k-points. The sums over the Fermi surface are at 300 K, without spin–orbit coupling. The plasma frequency is Drude's, unscreened. All electrons are taken to have one mean free path λ, which isn't calculated. Correlations that make electrons heavier are left out."], "values": {"plasma_frequency_eV": 4.48, "rms_fermi_velocity_1e5_m_per_s": 9.91, "resistivity_times_mean_free_path_1e-16_ohm_m2": 25.0, "lowest_plasma_frequency_eV": 4.47, "highest_plasma_frequency_eV": 4.5, "resistivity_times_mean_free_path_along_best_axis_1e-16_ohm_m2": 24.9, "resistivity_times_mean_free_path_along_worst_axis_1e-16_ohm_m2": 25.1}, "structure": {"cell": {"a": 4.765, "c": 8.831}, "sites": [["Li", "1a", 0, 0, 0], ["Li", "2d", "1/3", "2/3", 0.1202], ["Li", "2d", "1/3", "2/3", 0.4514], ["In", "2c", 0, 0, 0.3321], ["In", "2d", "1/3", "2/3", 0.7915]], "relaxed_in": "r²SCAN", "starting_structure": "a calculated one from the Materials Project"}, "ground_state": {"method": "r²SCAN", "program": "dft", "energy_above_hull_meV_per_atom": 0, "magnetic_order": "none"}, "notes_on_the_results": {"notes": ["The plasma frequency is 4.47 eV in the ab plane and 4.50 along c, with a root mean square of 4.48. On their own k-mesh, these sums have 0.15 states per eV and atom at the Fermi level.", "The resistivity times λ is 25.1 × 10⁻¹⁶ Ω m² in the ab plane and 24.9 along c, with a harmonic mean of 25.0."]}, "run_times": {"this_property": ["r²SCAN single point with band energies (9 atoms, 320 k-points, bands at 69 k-points): 8 s on 4 vCPUs (AMD EPYC).", "r²SCAN single point with band energies, 2 runs (9 atoms, 320 k-points): 7 s (bands at 161 k-points) and 10 s (bands at 320 k-points) on 16 vCPUs (AMD EPYC).", "BoltzTraP2, band interpolation and Boltzmann transport, 2 runs (9 atoms, 5 bands): 9 s (161 irreducible k-points) and 11 s (69 irreducible k-points) on 4 vCPUs (AMD EPYC).", "Together these used 6.4 vCPU-minutes."]}}